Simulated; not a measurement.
{"formula": "PtSi3P2", "space_group": "P1", "property": "point defect", "of": {"defect": "As on P's site", "site": ["P", "1a", 0.4431, 0.682, 0.3273]}, "method": {"name": "r²SCAN supercell at one k-point, searched from several starting structures in PBEsol, corrected for its size, and set against HSE06's band edges", "program": "VASP 6.6.1, with our DFT code for the band edges and the permittivity, and pydefect 0.10.1 for the correction"}, "notes": ["An electron that might trap itself beside it wasn't sought. Only the nearest neighbours are listed, so longer bonds may be left out."], "structure": {"cell": {"a": 4.868, "b": 5.502, "c": 8.104, "alpha": 91.51, "beta": 93.48, "gamma": 108.03}, "sites": [["Pt", "1a", 0, 0, 0], ["Pt", "1a", 0.1471, 0.283, 0.442], ["Si", "1a", 0.2045, 0.7375, 0.8379], ["Si", "1a", 0.3245, 0.0389, 0.2457], ["Si", "1a", 0.5012, 0.3092, 0.6743], ["Si", "1a", 0.7083, 0.6155, 0.1107], ["Si", "1a", 0.8134, 0.2471, 0.1961], ["Si", "1a", 0.8156, 0.8932, 0.5152], ["P", "1a", 0.339, 0.403, 0.9203], ["P", "1a", 0.4431, 0.682, 0.3273], ["P", "1a", 0.6423, 0.9778, 0.7593], ["P", "1a", 0.9427, 0.5554, 0.6046]], "relaxed_in": "r²SCAN", "starting_structure": "a calculated one from the Materials Project"}, "values": {"host_band_gap_eV": 1.02, "stable_charges": [0], "transition_levels": [], "formation_energy_with_fermi_level_at_valence_band_top_eV": {"0": -0.03}, "formation_energy_with_fermi_level_in_mid_gap_eV": -0.03, "growth_for_these_energies": {"favours_the_defect": "most", "chemical_potentials_from_elements_at_0_K_eV": {"As": -0.25, "P": -0.63}, "in_equilibrium_with": ["solid PtSi₃As₂ (structure by analogy)"]}}, "ground_state": {"method": "r²SCAN", "program": "our DFT code", "energy_above_hull_meV_per_atom": 0, "magnetic_order": "none"}, "notes_on_the_results": {"notes": ["Charges from +2 to −2 were calculated, in a supercell of 48 atoms whose images lie 9.7 Å apart. There, at one mean-value k-point, away from Γ, VASP relaxed 17 defect structures with PBEsol, and then, with r²SCAN, the best at each charge that the defect held. A relaxation stops, often at its first step in the second functional, once it is predicted to gain under 4 meV more in the first or 8 meV in the second, and that gain is counted. One that runs out of steps may have up to 50 meV left. The size correction (after Kumagai and Oba) uses a static permittivity of 17.3 to 18.7 by axis. Of three sites it is on the one that is lowest at a charge of 0, by 0.07 and 0.18 eV in PBEsol. Its other charges were started only there, and on another site its levels may differ. Of the four sites that P has, only three were calculated.", "Aligned by the mean electrostatic potential, HSE06's valence-band top lies 0.24 eV below r²SCAN's, and its conduction-band bottom 0.06 eV above r²SCAN's, whose gap is 0.72 eV with the supercell's settings. These values leave out spin–orbit coupling, which narrows the ground state's gap by 0.02 eV. Unless it is said below, a deep level stays put while those edges move, so its depth changes by that edge's shift.", "The defect is neutral at every Fermi level, with no level in the gap.", "At a charge of 0, it has 3 Si at 2.37 to 2.40 Å and 1 Pt at 2.53 Å, where P had 3 Si at 2.29 to 2.33 Å and 1 Pt at 2.46 Å.", "When neutral it costs about nothing, so it mixes freely with the host.", "The remaining notes are on the crystal's structure and ground state.", "At its size, the gap in r²SCAN is typically 20 to 40% too narrow, by our tests, and can be under half the real one."], "on_the_method": {"known_error": "This sort of defect wasn't checked systematically, but donors' levels deeper than 0.1 eV were 0.4 eV from measured ones on average, and anion vacancies' 0.6 eV; formation energies were 0.5 eV off for Schottky and Frenkel pairs, nearly all in halides, and a like calculation of neutral oxygen vacancies was 0.8 eV off."}}, "run_times": {"this_property": ["Our DFT code, r²SCAN single point (12 atoms, 48 k-points): 16 s on 4 vCPUs (AMD EPYC).", "Our DFT code, HSE06 single point with band energies (12 atoms, 80 k-points, bands at 7 k-points): 3.8 min on 16 vCPUs (AMD EPYC).", "Our DFT code, r²SCAN single point with band energies (12 atoms, 96 k-points, bands at 4 k-points): 19 s on 4 vCPUs (AMD EPYC).", "Our DFT code, r²SCAN DFPT Γ-point phonons, permittivity and Born charges with their ground state (12 atoms, 120 k-points, further k-points of its own for the field's response): 2.0 min on 16 vCPUs (AMD EPYC).", "pydefect, finite-size charge corrections, 12 runs: 2 to 3 s each on 4 vCPUs (AMD EPYC), summing to 25 s.", "Its runs, timed or not, include those on the perfect crystal, and any on an element, but not those behind its hull of competing phases."]}}